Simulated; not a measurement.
{"material": "Mg(0001) on TiAl-ended Ti₃AlC(001) (antiperovskite structure)", "family": "metal films on conducting carbides and nitrides", "design": {"metal": "Mg(0001)", "substrate": "Ti3AlC(001):TiAl"}, "interface": "Mg(0001) on TiAl-ended Ti₃AlC(001) (antiperovskite structure)", "metal_structure": "hcp", "model": "A clean film on a clean face, at 0 K. It is strained to a common cell with at least six of its atoms to a layer, and never to a smaller one or a multiple of that, even where the two lattices match, so it usually meets the face at many different sites. The work of adhesion is the work to part them, or twice the metal's surface energy if that is less. The contact angle follows from it by the Young–Dupré equation.", "method": "r²SCAN+rVV10 with PAW at 450 eV, in the DFT code. The learned potential PET-MAD searched for the face's reconstruction and the film's placing, and DFT relaxed the lowest that it found, with the ceramic's lower half held and the film's outer layers rigid. There is no dipole correction. Each material's crystal and surface energy, and an insulator's band edges, were calculated once beforehand, and aren't among this design's timed runs.", "check_against_measurements": {"summary": "The work of adhesion was compared with published wetting, mostly read at second hand (Samsonov 1980, Xiao 1996, Nicholas 1998, Frage 2002, and others). Nearly all is of liquid drops, whose works were divided by 0.78, the median ratio of the liquids' measured tensions to the calculated surface energies. Only six pairs on these crystals were scored, too few for a verdict. Changes between Ag, Cu, Co and Ni on TiN were 0.89 J/m² off, against 1.68 for predicting none. The one change of substrate was 2.7 J/m² off, against a single doubtful angle for Co on ZrN, so the least change is supported only for a change of metal. On TiN and TiC, Ag, Cu, Co and Sn came out 0.5 to 1.2 J/m² too high. Pairs that reacted in the laboratory or were disputed were left out, though some are allowed here, such as Co on TiC. The angle was not scored, and the height is unchecked. Those six are all on the rock salt structure. Two that were found later, Cu on Mo₂C and Ag on Ti₂SnC, were missed by 0.1 and 0.2 J/m². The second was calculated to wet fully, so its value is just twice silver's surface energy. The other structures are unchecked, as are films of Sb, Bi and compounds.", "properties": {"work of adhesion": {"bar": "missed, with an error in a change of 1.30 J/m² where at most 0.45 was allowed, on 4 independent changes where 8 were needed", "least_change_taken_as_resolved": "1.5 J/m²"}}}, "warnings": ["This face's ending names its highest atoms, or an ionic crystal's highest cation, which needn't make up its whole outer plane."], "caution": "Some of these results are doubtful; see the notes after them.", "work_of_adhesion_J_per_m2": 1.33, "work_to_part_J_per_m2": 1.93, "work_to_part_before_sides_relax_J_per_m2": 2.28, "work_to_part_by_PET_MAD_J_per_m2": 1.8, "given_back_as_sides_relax_J_per_m2": {"film": 0.32, "ceramic": 0.03}, "contact_angle_degrees": 0, "metal_surface_energy_J_per_m2": 0.66, "ceramic_surface_energy_mean_of_both_faces_J_per_m2": 2.25, "first_layer_above_highest_ceramic_atom_angstrom": 2.28, "first_layer_to_nearest_ceramic_atom": {"Mg–Ti": {"least_angstrom": 2.92, "mean_angstrom": 2.99, "film_atoms": 12, "film_atoms_near_the_least": 12, "near_means_within_angstrom": 0.35}, "Mg–Al": {"least_angstrom": 2.95, "mean_angstrom": 3.03, "film_atoms": 12, "film_atoms_near_the_least": 12, "near_means_within_angstrom": 0.35}, "Mg–C": {"least_angstrom": 4.69, "mean_angstrom": 4.77, "film_atoms": 12, "film_atoms_near_the_least": 12, "near_means_within_angstrom": 0.35}}, "in_the_top_angstrom_of_a_cell_of_the_bare_face": "1 Ti and 1 Al", "area_angstrom2": 103.9, "film_principal_strains": [0.0275, -0.0405], "angle_as_laid_between_film_shortest_in_plane_bond_and_face_shortest_repeat_degrees": 0.0, "k_mesh": [3, 2, 1], "crystals": ["Ti₃AlC is indexed in Pm-3m, with a = 4.160 Å, as DFT relaxed it. It started from the Materials Project's entry mp-3271, which PET-MAD relaxed first."], "structure_relaxed_by_PET_MAD": {"cell_angstrom": [[4.16, 8.321, 0.0], [-8.321, 8.321, 0.0], [0.0, 0.0, 27.571]], "elements": ["Ti", "Ti", "Ti", "Ti", "Ti", "Ti", "Al", "Al", "Al", "Al", "Al", "Al", "Ti", "Ti", "Ti", "Ti", "Ti", "Ti", "Ti", "Ti", "Ti", "Ti", "Ti", "Ti", "C", "C", "C", "C", "C", "C", "Ti", "Ti", "Ti", "Ti", "Ti", "Ti", "Al", "Al", "Al", "Al", "Al", "Al", "Ti", "Ti", "Ti", "Ti", "Ti", "Ti", "Ti", "Ti", "Ti", "Ti", "Ti", "Ti", "C", "C", "C", "C", "C", "C", "Mg", "Mg", "Mg", "Mg", "Mg", "Mg", "Mg", "Mg", "Mg", "Mg", "Mg", "Mg", "Mg", "Mg", "Mg", "Mg", "Mg", "Mg", "Mg", "Mg", "Mg", "Mg", "Mg", "Mg", "Mg", "Mg", "Mg", "Mg", "Mg", "Mg", "Mg", "Mg", "Mg", "Mg", "Mg", "Mg", "Mg", "Mg", "Mg", "Mg", "Mg", "Mg", "Mg", "Mg", "Mg", "Mg", "Mg", "Mg"], "positions_angstrom": [[2.088, 10.403, 11.881], [-2.033, 6.149, 11.89], [-2.138, 10.473, 11.867], [-2.068, 14.565, 11.875], [-6.182, 10.337, 11.881], [2.032, 6.308, 11.901], [-0.004, 12.479, 11.812], [-4.116, 8.291, 11.846], [-4.192, 12.52, 11.868], [4.165, 8.319, 11.816], [0.041, 4.123, 11.887], [-0.04, 8.354, 11.884], [-2.052, 4.152, 9.82], [-2.074, 8.317, 9.829], [-2.098, 12.486, 9.812], [-6.215, 8.315, 9.815], [2.081, 4.161, 9.835], [2.06, 8.323, 9.825], [-0.008, 10.409, 9.819], [-4.156, 6.22, 9.817], [-4.162, 10.401, 9.816], [-4.17, 14.572, 9.824], [0.004, 2.062, 9.823], [-0.002, 6.236, 9.833], [-2.082, 2.077, 9.821], [-2.076, 6.233, 9.825], [-2.087, 10.402, 9.813], [-6.242, 6.24, 9.818], [-6.238, 10.397, 9.821], [2.073, 6.243, 9.831], [-2.08, 2.08, 7.746], [-2.08, 6.241, 7.746], [-2.08, 10.401, 7.746], [-6.241, 6.241, 7.746], [-6.241, 10.401, 7.746], [2.08, 6.241, 7.746], [-4.16, 4.16, 7.746], [-4.16, 8.321, 7.746], [-4.16, 12.481, 7.746], [0.0, 0.0, 7.746], [0.0, 4.16, 7.746], [0.0, 8.321, 7.746], [-2.08, 4.16, 5.813], [-2.08, 8.321, 5.813], [-2.08, 12.481, 5.813], [-6.241, 8.321, 5.813], [2.08, 4.16, 5.813], [2.08, 8.321, 5.813], [-0.0, 10.401, 5.815], [-4.16, 6.241, 5.815], [-4.16, 10.401, 5.815], [-4.16, 14.561, 5.815], [-0.0, 2.08, 5.815], [-0.0, 6.241, 5.815], [-2.08, 2.08, 5.5], [-2.08, 6.241, 5.5], [-2.08, 10.401, 5.5], [-6.24, 6.241, 5.5], [-6.24, 10.401, 5.5], [2.08, 6.241, 5.5], [-4.2, 22.875, 14.22], [-2.053, 20.804, 14.171], [0.032, 18.745, 14.126], [-6.293, 24.955, 14.116], [-5.865, 20.364, 14.318], [-3.817, 18.244, 14.226], [-1.612, 16.322, 14.228], [-8.009, 22.442, 14.23], [-6.614, 17.009, 14.256], [-4.39, 15.003, 14.252], [1.741, 21.124, 14.238], [-4.482, 27.398, 14.155], [-4.771, 24.632, 16.833], [-3.165, 21.729, 16.928], [-1.508, 18.883, 16.791], [0.301, 16.239, 16.799], [-6.242, 21.908, 16.89], [-4.577, 19.009, 16.997], [-2.878, 16.134, 16.933], [-1.05, 13.434, 16.928], [-7.563, 19.048, 16.935], [-1.707, 24.454, 16.978], [-0.054, 21.602, 16.842], [1.761, 18.965, 16.753], [-3.382, 23.544, 19.509], [-1.648, 20.77, 19.509], [0.085, 17.997, 19.509], [-6.502, 23.544, 19.509], [-4.769, 20.77, 19.509], [-3.035, 17.997, 19.509], [-1.302, 15.223, 19.509], [-7.889, 20.77, 19.509], [-6.156, 17.997, 19.509], [-4.422, 15.223, 19.509], [1.472, 20.77, 19.509], [-5.116, 26.318, 19.509], [-5.0, 24.469, 22.071], [-3.266, 21.695, 22.071], [-1.533, 18.921, 22.071], [0.201, 16.148, 22.071], [-6.387, 21.695, 22.071], [-4.653, 18.921, 22.071], [-2.92, 16.148, 22.071], [-1.186, 13.374, 22.071], [-7.774, 18.921, 22.071], [-1.88, 24.469, 22.071], [-0.146, 21.695, 22.071], [1.587, 18.921, 22.071]]}, "structure_relaxed_by_DFT": {"cell_angstrom": [[4.16, 8.321, 0.0], [-8.321, 8.321, 0.0], [0.0, 0.0, 27.571]], "elements": ["Ti", "Ti", "Ti", "Ti", "Ti", "Ti", "Al", "Al", "Al", "Al", "Al", "Al", "Ti", "Ti", "Ti", "Ti", "Ti", "Ti", "Ti", "Ti", "Ti", "Ti", "Ti", "Ti", "C", "C", "C", "C", "C", "C", "Ti", "Ti", "Ti", "Ti", "Ti", "Ti", "Al", "Al", "Al", "Al", "Al", "Al", "Ti", "Ti", "Ti", "Ti", "Ti", "Ti", "Ti", "Ti", "Ti", "Ti", "Ti", "Ti", "C", "C", "C", "C", "C", "C", "Mg", "Mg", "Mg", "Mg", "Mg", "Mg", "Mg", "Mg", "Mg", "Mg", "Mg", "Mg", "Mg", "Mg", "Mg", "Mg", "Mg", "Mg", "Mg", "Mg", "Mg", "Mg", "Mg", "Mg", "Mg", "Mg", "Mg", "Mg", "Mg", "Mg", "Mg", "Mg", "Mg", "Mg", "Mg", "Mg", "Mg", "Mg", "Mg", "Mg", "Mg", "Mg", "Mg", "Mg", "Mg", "Mg", "Mg", "Mg"], "positions_angstrom": [[2.086, 10.401, 11.901], [-2.019, 6.141, 11.91], [-2.151, 10.481, 11.895], [-2.071, 14.56, 11.892], [-6.172, 10.332, 11.906], [2.03, 6.318, 11.923], [-0.0, 12.479, 11.764], [-4.123, 8.287, 11.807], [-4.19, 12.517, 11.816], [4.166, 8.322, 11.772], [0.035, 4.124, 11.829], [-0.034, 8.354, 11.833], [-2.058, 4.155, 9.8], [-2.078, 8.319, 9.812], [-2.1, 12.485, 9.794], [-6.219, 8.318, 9.8], [2.079, 4.162, 9.811], [2.061, 8.324, 9.808], [-0.005, 10.411, 9.799], [-4.154, 6.227, 9.797], [-4.16, 10.404, 9.797], [-4.165, 14.573, 9.802], [0.007, 2.069, 9.801], [0.001, 6.24, 9.814], [-2.08, 2.079, 9.828], [-2.077, 6.238, 9.831], [-2.082, 10.4, 9.822], [-6.24, 6.241, 9.825], [-6.238, 10.402, 9.828], [2.078, 6.243, 9.837], [-2.08, 2.08, 7.746], [-2.08, 6.241, 7.746], [-2.08, 10.401, 7.746], [-6.241, 6.241, 7.746], [-6.241, 10.401, 7.746], [2.08, 6.241, 7.746], [-4.16, 4.16, 7.746], [-4.16, 8.321, 7.746], [-4.16, 12.481, 7.746], [0.0, 0.0, 7.746], [0.0, 4.16, 7.746], [0.0, 8.321, 7.746], [-2.08, 4.16, 5.813], [-2.08, 8.321, 5.813], [-2.08, 12.481, 5.813], [-6.241, 8.321, 5.813], [2.08, 4.16, 5.813], [2.08, 8.321, 5.813], [-0.0, 10.401, 5.815], [-4.16, 6.241, 5.815], [-4.16, 10.401, 5.815], [-4.16, 14.561, 5.815], [-0.0, 2.08, 5.815], [-0.0, 6.241, 5.815], [-2.08, 2.08, 5.5], [-2.08, 6.241, 5.5], [-2.08, 10.401, 5.5], [-6.24, 6.241, 5.5], [-6.24, 10.401, 5.5], [2.08, 6.241, 5.5], [-4.188, 22.882, 14.219], [-2.044, 20.809, 14.156], [0.024, 18.729, 14.136], [-6.284, 24.949, 14.106], [-5.85, 20.376, 14.308], [-3.811, 18.247, 14.225], [-1.622, 16.305, 14.226], [-8.012, 22.443, 14.216], [-6.607, 17.013, 14.265], [-4.392, 15.003, 14.25], [1.73, 21.116, 14.233], [-4.468, 27.405, 14.144], [-4.775, 24.638, 16.832], [-3.182, 21.714, 16.918], [-1.523, 18.889, 16.776], [0.293, 16.254, 16.787], [-6.251, 21.911, 16.882], [-4.592, 18.996, 16.987], [-2.896, 16.147, 16.929], [-1.05, 13.445, 16.914], [-7.572, 19.056, 16.933], [-1.719, 24.446, 16.978], [-0.054, 21.598, 16.844], [1.761, 18.974, 16.742], [-3.383, 23.546, 19.496], [-1.65, 20.772, 19.496], [0.084, 17.999, 19.496], [-6.504, 23.546, 19.496], [-4.77, 20.772, 19.496], [-3.036, 17.999, 19.496], [-1.303, 15.225, 19.496], [-7.89, 20.772, 19.496], [-6.157, 17.999, 19.496], [-4.423, 15.225, 19.496], [1.471, 20.772, 19.496], [-5.117, 26.32, 19.496], [-5.001, 24.471, 22.058], [-3.268, 21.697, 22.058], [-1.534, 18.923, 22.058], [0.199, 16.15, 22.058], [-6.388, 21.697, 22.058], [-4.654, 18.923, 22.058], [-2.921, 16.15, 22.058], [-1.187, 13.376, 22.058], [-7.775, 18.923, 22.058], [-1.881, 24.471, 22.058], [-0.147, 21.697, 22.058], [1.586, 18.923, 22.058]]}, "work_of_adhesion_is_capped": "The calculated work to part is larger than the metal's own work of cohesion, so the work of adhesion is the latter. The work to part is the interface's, and a margin of under about 0.1 J/m² doesn't settle which would break first.", "notes_on_the_results": {"warnings": ["The first layer's atoms have moved sideways against one another by 0.9 Å in rms, so that layer has turned or rearranged under the rest of the film, and the results are for that structure. In PET-MAD this placing takes 1.80 J/m² to part, against a median of 1.80 for all 16."]}, "run_times": ["search of a film's placings with PET-MAD (108 atoms): 112 s on 16 vCPUs (AMD EPYC).", "r²SCAN+rVV10 relaxation of a slab, 5 runs (48 to 108 atoms): 21 to 337 s each on 16 vCPUs (AMD EPYC, Intel Xeon)."]}